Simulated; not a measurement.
{"formula": "Pd12Au3Al", "space_group": "P4/mmm", "property": "band gap", "method": {"name": "HSE06, without phonons or spin–orbit coupling", "program": "dft", "known_error": "In our tests HSE06 closed several narrow gaps, of up to 0.3 eV, and an optical one of 0.75 eV. A zero can also be false where the real crystal has a lower symmetry."}, "caution": "The crystal's structure or ground state is in some doubt; see the notes after the results.", "structure": {"cell": {"a": 3.961, "c": 15.576}, "sites": [["Pd", "1a", 0, 0, 0], ["Pd", "1b", 0, 0, 0.5], ["Pd", "2g", 0, 0, 0.2546], ["Pd", "4i", 0, 0.5, 0.1272], ["Pd", "4i", 0, 0.5, 0.3831], ["Au", "1c", 0.5, 0.5, 0], ["Au", "2h", 0.5, 0.5, 0.2546], ["Al", "1d", 0.5, 0.5, 0.5]], "relaxed_in": "r²SCAN", "starting_structure": "a calculated one from the Alexandria database"}, "values": {"band_gap_eV": 0.0}, "ground_state": {"method": "r²SCAN", "program": "dft", "energy_above_hull_meV_per_atom": 10, "band_gap_eV": 0.0, "band_gap_with_spin_orbit_eV": 0.0, "magnetic_order": "ferromagnetic", "kind_of_order_is_decided_in_this_method": false}, "notes_on_the_results": {"notes": ["Neither spin has a gap at the Fermi level in HSE06.", "The remaining notes are on the crystal's structure and ground state.", "DFT often gives a metal weak moments that the real one lacks, so this one's may not be real."]}, "run_times": {"this_property": ["HSE06 single point with band energies (16 atoms, 98 k-points, bands at 10 k-points, spin-polarised): 2.1 min on 32 vCPUs (Intel Xeon)."]}}